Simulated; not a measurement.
{"title": "Diffusion of Ca through Ni₂Si, by Ni vacancies", "series": ["Ca in silicides, on a metal's site", "Guests in Ni₂Si, on the Ni site"], "method": "Plane-wave PAW DFT in our DFT code, in a neutral periodic cell of the ideal crystal, of fixed size, at 0 K, with no zero-point energy or spin–orbit coupling. The learned potential PET-OMat-S 1.0 proposed starting structures, and gives none of the values. r²SCAN relaxed them with quicker settings: a 2×2×2 k-mesh, a smearing of 0.2 eV, coarser grids, larger cores for a host's late metals, and plane waves that fade out around 390 eV. r²SCAN's energies are single points at those structures, on a 7×7×6 mesh (interpolated from a coarser one) with that cutoff at 510 eV and a search for lower electronic and magnetic states, and are extrapolated from a smearing of 0.1 eV to none. PBEsol, RPBE and optB86b-vdW gave single points on the coarse mesh, with spin only where r²SCAN has moments and with those structures stretched to each one's own lattice, and take r²SCAN's correction for the mesh.", "search": "The potential found 47 forms and tried 124 paths between them. r²SCAN then made 34 relaxations, screened the saddles that could matter by single points, and made 19 climbing-image elastic bands, from bent starts. No saddle's vibrations were calculated. The search allows one vacancy, within 4.6 Å of the guest, and at most one host atom on a wrong site, so it leaves out clusters of vacancies. This is diffusion through the perfect lattice, while in a real film grain boundaries are often much faster.", "definitions": "The migration barrier is the highest saddle of the lowest path found on which the guest can travel without end, over the defect's lowest form. The pair has to travel as a whole, so the vacancy must also get round the guest, or leave it and come back. A binding energy is positive where the two attract. The activation energies are the highest saddle over the lone guest on its site, with and without the cost of making the vacancy, and hold at low temperature while few guests are paired. But where a vacancy costs less than the binding energy, most guests on these sites are paired in equilibrium, so the one with equilibrium vacancies counts from the pair, and equals the migration barrier. Clusters aren't allowed for. A guest that prefers another sort of site has to pay that difference too. A removed host atom goes to a reservoir at either of two limits. Each is where the host meets that pure element (face-centred cubic Ni; diamond-cubic Si) or, if that comes first, where the other element's vacancies cost nothing. Each method has its own limits, which are named as in r²SCAN. These are outer bounds, which ignore antisites, the host's other compounds and any that the guest would form. A relaxation volume is by how much the defect would swell the crystal at a fixed shape (which the bulk modulus also assumes), and directions are on the conventional cell's three axes.", "known_errors": "Against measurements, the main method's activation energies with equilibrium vacancies, taken at a pure element's chemical potential or midway between the two and not at these records' narrower limits, were 51% off on average (2.25 eV, and at worst 101% too high, for Mo in MoSi₂) for 10 cases in TiC, ZrC, NbC, NiAl, MoSi₂, TiSi₂, CoSi₂ and TiN, and 9 were too high. That misses our mark for the values. The other functionals erred alike. The cell's size and the search's limits explain a part. The rest, which wasn't tested, is probably that real samples are off stoichiometry, and diffuse by clusters of defects or along boundaries. So diffusion in a real film may be many decades faster. The barrier wasn't checked apart from the other terms. In tests, a final mesh 1.6 times as dense moved 9 barriers by 0.01 eV on average (0.4% of their size, and 0.03 eV at most), and 21 vacancies' formation energies by 0.03 eV on average (1.4% of their size, and 0.13 eV at most). Cells of twice the size moved 14 barriers by 0.09 eV on average (3.0% of their size, and 0.39 eV at most), and 12 vacancies' formation energies by 0.07 eV on average (2.3% of their size, and 0.29 eV at most). VASP in our DFT code's place moved 7 barriers by 0.01 eV on average (0.3% of their size, and 0.02 eV at most), and 4 vacancies' formation energies by 0.01 eV on average (0.3% of their size, and 0.02 eV at most). The search can miss a lower path or form. Of 53 routes that a test searched again, twice as hard and with other potentials, 4 ended with a saddle or a resting form over 0.1 eV lower, and 2 with one that much higher, by up to 23% of the barrier. Binding energies are less sure in proportion. The denser mesh moved 7 of them by 0.03 eV on average (9% of their size, and 0.06 eV at most), and the larger cells moved 10 by 0.04 eV (10%, and 0.14 eV at most).", "doubts": ["Some of these results are doubtful; see the notes after them."], "host": {"name": "Ni₂Si", "structure": "Co₂Si type", "space_group": "Pnma (62)", "r²SCAN lattice constants, Å": [4.93, 3.698, 7.01], "r²SCAN bulk modulus, GPa": 219, "supercell": "96 sites, at least 10.19 Å from their images", "formation energy, eV per atom": {"r²SCAN": -0.53, "PBEsol": -0.62, "RPBE": -0.51, "optB86b-vdW": -0.54}, "r²SCAN mean Bader charges, e": {"Ni": -0.28, "Si": 0.56}, "r²SCAN chemical potentials, in eV from the pure elements'": {"Ni-rich": {"Ni": 0.0, "Si": -1.58}, "Si-rich": {"Ni": -0.79, "Si": 0.0}}}, "values": {"migration barrier, eV": {"r²SCAN": 1.74, "PBEsol": 1.76, "RPBE": 1.49, "optB86b-vdW": 1.64}, "vacancy's formation energy, eV": {"against pure Ni": {"r²SCAN": 1.15, "PBEsol": 1.26, "RPBE": 1.13, "optB86b-vdW": 1.16}, "Ni-rich": {"r²SCAN": 1.15, "PBEsol": 1.26, "RPBE": 1.13, "optB86b-vdW": 1.16}, "Si-rich": {"r²SCAN": 0.36, "PBEsol": 0.32, "RPBE": 0.36, "optB86b-vdW": 0.36}}, "activation energy with equilibrium vacancies, eV": {"Ni-rich": {"r²SCAN": 2.37, "PBEsol": 2.5, "RPBE": 2.17, "optB86b-vdW": 2.34}, "Si-rich": {"r²SCAN": 1.74, "PBEsol": 1.76, "RPBE": 1.49, "optB86b-vdW": 1.64}}, "binding energy of the lowest pair, eV": {"r²SCAN": 0.52, "PBEsol": 0.52, "RPBE": 0.45, "optB86b-vdW": 0.46}, "activation energy at a fixed concentration of vacancies, eV": {"r²SCAN": 1.22, "PBEsol": 1.24, "RPBE": 1.04, "optB86b-vdW": 1.18}, "directions": "That barrier is for travel along [1 0 0] or any equivalent. A vacancy that goes further than 4.6 Å from the guest wasn't tried, and might open more directions at that barrier.", "migration barrier in all three dimensions (an upper bound), eV": {"r²SCAN": 1.89, "PBEsol": 2.02, "RPBE": 1.66, "optB86b-vdW": 1.86}, "agreement": "r²SCAN, PBEsol, RPBE and optB86b-vdW put the migration barrier from 1.49 to 1.76 eV, a spread of 16% of r²SCAN's value."}, "rates": {"about": "Each is log₁₀ of a rate in s⁻¹, as ν exp(−E/kT) with that functional's energy. ν is 4.1 THz, the frequency in a sine-shaped well of the limiting hop's r²SCAN height, length and mass. That leaves out the entropy and the number of equivalent hops, which can add two or more decades, and an error of 0.1 eV is 0.75 decades at 400 °C.", "one pair's passages over the highest saddle": {"100 °C": {"r²SCAN": -10.8, "PBEsol": -11.1, "RPBE": -7.5, "optB86b-vdW": -9.5}, "400 °C": {"r²SCAN": -0.4, "PBEsol": -0.5, "RPBE": 1.5, "optB86b-vdW": 0.4}, "800 °C": {"r²SCAN": 4.5, "PBEsol": 4.4, "RPBE": 5.6, "optB86b-vdW": 4.9}}}, "the lowest form, in r²SCAN": {"form": "The guest is on a site of Ni, 0.14 Å from its centre. Empty site: Ni (4.0 Å from the guest).", "guest's nearest atoms' distances, Å": {"Ni": [2.63, 2.67, 2.68, 2.69, 2.7, 2.72, 2.72, 2.79, 3.1, 3.25, 3.35], "Si": [2.65, 2.67, 2.69, 2.73, 2.78, 3.3]}, "guest's Bader charge, e": 1.18, "guest's Bader volume, Å³": 10.1, "guest's moment, μB": 0.0, "relaxation volume, Å³": 10.2, "atoms around the guest (x y z from it, Å)": "Ni 1.70 -1.75 -0.99; Si -1.55 2.07 -0.58; Ni -2.57 0.11 0.69; Si 1.16 0.10 -2.41; Ni 0.75 0.08 2.58; Si 1.36 -1.84 1.41; Ni -1.10 -1.79 1.68; Ni 2.59 0.09 0.75; Ni 1.65 1.93 -0.97; Ni -2.06 0.16 -1.77; Si -1.89 -1.85 -0.67; Si 1.35 2.00 1.39; Ni -1.03 1.97 1.70; Ni -0.40 -1.64 -2.60; Ni -0.38 1.86 -2.63; Si -1.54 0.09 2.91; Ni 0.00 -3.35 -0.03"}, "the highest saddle, in r²SCAN": {"on a hop in which": "an atom of Ni moves 2.38 Å and an atom of Si moves 1.81 Å", "guest's nearest atoms' distances, Å": {"Si": [2.59, 2.62, 2.63, 2.88, 2.95], "Ni": [2.62, 2.63, 2.78, 2.84, 2.91, 2.92, 2.93, 3.03, 3.09, 3.23]}, "guest's Bader charge, e": 1.2, "guest's Bader volume, Å³": 10.8, "guest's moment, μB": 0.0, "relaxation volume, Å³": 17.1, "atoms around the guest (x y z from it, Å)": "Si 0.59 -0.59 2.45; Si 0.69 1.58 -1.96; Ni 1.82 1.57 1.06; Si -2.59 -0.39 -0.21; Ni -1.66 1.51 -1.38; Ni -0.78 -2.29 1.37; Ni 1.66 -2.22 0.61; Si 0.79 -2.20 -1.69; Ni -1.50 -2.17 -1.22; Ni -0.15 1.41 2.55; Ni -0.40 -0.37 -2.87; Si 2.93 -0.34 -0.06; Ni 2.01 -0.30 -2.25; Ni -2.19 -0.30 2.16; Ni 0.30 3.19 -0.45"}, "path": {"about": "Energies here are r²SCAN's with the quicker settings, over form A, which is the lowest with the final ones. These hops can be repeated without end, and each round advances the guest by 2.47 Å along [1 0 0] on average.", "forms": {"A": {"energy, eV": 0.0, "form": "The guest is on a site of Ni, 0.14 Å from its centre. Empty site: Ni (4.0 Å from the guest)."}, "B": {"energy, eV": 0.12, "form": "The guest is on a site of Ni, 0.23 Å from its centre. Empty or shared sites: Si (2.1 Å from the guest), Ni (4.3 Å from the guest). An atom of Si (2.8 Å from the guest) lies off the sites, 2.19 Å from an atom of Ni."}, "C": {"energy, eV": 0.44, "form": "The guest is on a site of Ni, 0.06 Å from its centre. Empty site: Ni (4.5 Å from the guest)."}, "D": {"energy, eV": 0.59, "form": "The guest is on a site of Ni, 0.16 Å from its centre. Empty site: Ni (2.5 Å from the guest)."}, "E": {"energy, eV": 0.9, "form": "The guest is on a site of Ni, 0.64 Å from its centre. Empty or shared sites: Si (1.9 Å from the guest), Ni (2.1 Å from the guest). An atom of Si (2.6 Å from the guest) lies off the sites, 2.12 Å from an atom of Ni."}, "F": {"energy, eV": 0.3, "form": "The guest lies off the sites, 0.85 Å from the nearest. Empty or shared sites: Ni (0.8 Å from the guest), Si (1.5 Å from the guest). An atom of Si (2.9 Å from the guest) stands on a site of Ni."}, "G": {"energy, eV": 0.6, "form": "The guest lies off the sites, 0.76 Å from the nearest. Empty sites: Ni (0.8 Å from the guest), Ni (1.8 Å from the guest)."}, "H": {"energy, eV": 0.15, "form": "The guest is on a site of Ni, 0.34 Å from its centre. Empty site: Ni (2.2 Å from the guest)."}, "I": {"energy, eV": 0.67, "form": "The guest is on a site of Ni, 0.07 Å from its centre. Empty site: Ni (3.7 Å from the guest)."}}, "hops": [{"from": "B", "to": "C", "in which": "an atom of Ni moves 2.37 Å", "top, eV": 1.6}, {"from": "C", "to": "D", "in which": "an atom of Ni moves 2.53 Å", "top, eV": 1.45}, {"from": "D", "to": "E", "in which": "the guest moves 1.99 Å", "top, eV": null, "note": "Its top wasn't converged in DFT, but was judged to lie below the highest."}, {"from": "E", "to": "F", "in which": "an atom of Ni moves 2.38 Å and an atom of Si moves 1.81 Å", "top, eV": 1.77}, {"from": "F", "to": "G", "in which": "an atom of Ni moves 2.43 Å and an atom of Si moves 1.69 Å", "top, eV": null, "note": "Its top wasn't converged in DFT, but was judged to lie below the highest."}, {"from": "G", "to": "H", "in which": "the guest moves 1.34 Å", "top, eV": null, "note": "Its top wasn't converged in DFT, but was judged to lie below the highest."}, {"from": "H", "to": "I", "in which": "an atom of Ni moves 2.48 Å", "top, eV": 1.1}, {"from": "I", "to": "D", "in which": "an atom of Ni moves 2.48 Å", "top, eV": 1.64}, {"from": "D", "to": "C", "in which": "an atom of Ni moves 2.53 Å", "top, eV": 1.45}, {"from": "C", "to": "B", "in which": "an atom of Ni moves 2.37 Å", "top, eV": 1.6}]}, "notes_on_the_results": {"doubts": ["A host atom's hop limits the path, and atoms can take wrong sites well under its top. Cycles with two host atoms on wrong sites weren't tried, so the barrier is an upper bound."]}, "run_times": ["r²SCAN relaxation of the perfect supercell, in our DFT code (96 atoms): 31 s on 16 vCPUs (AMD EPYC).", "r²SCAN single points at the full cutoff, on the fine mesh with a search for lower electronic states, and on the coarse mesh, in our DFT code, 12 runs (95 to 96 atoms): 29 to 41 s each on one H100.", "single points in PBEsol, RPBE, optB86b-vdW, in our DFT code, 4 runs (95 to 96 atoms): 11 to 39 s each on one H100.", "relaxations of a reference crystal or molecule in each functional, in our DFT code, 8 runs (1 to 12 atoms): 6 to 52 s each on 8 vCPUs (AMD EPYC).", "a search for forms and paths with the learned potential PET-OMat-S 1.0, which only proposes structures (95 atoms): 875 s on 8 vCPUs (AMD EPYC).", "a stretch of the search for the lowest path, which is many r²SCAN relaxations and elastic bands, in our DFT code (95 atoms): 225 s on one H100.", "a search for single sites' forms with the learned potential PET-OMat-S 1.0, which only proposes structures, 2 runs (95 to 96 atoms): 73 to 501 s each on 4 vCPUs (AMD EPYC, Intel Xeon).", "r²SCAN relaxations of one site, in our DFT code, 2 runs (95 to 96 atoms): 71 to 171 s each on 8 vCPUs (AMD EPYC, AMD EPYC 9755)."]}